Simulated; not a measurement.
{"formula": "HfO2", "space_group": "P2_1/c", "property": "point defect", "of": {"defect": "interstitial Hf"}, "method": {"name": "r²SCAN supercell at one k-point, searched from several starting structures in PBEsol, relaxed in VASP, given its energies by single points in our DFT code, corrected for its size, and set against HSE06's band edges, with VASP's changes of energy in a larger supercell of 144 atoms", "program": "VASP 6.6.1 for the supercells' structures, with our DFT code for their energies, our DFT code for the band edges and the permittivity, and pydefect 0.10.1 for the correction", "known_error": "This sort of defect wasn't checked systematically, but donors' levels deeper than 0.1 eV were 0.4 eV from measured ones on average, and anion vacancies' 0.6 eV; formation energies were 0.5 eV off for Schottky and Frenkel pairs, nearly all in halides, and a like calculation of neutral oxygen vacancies was 0.8 eV off; those tests had no larger supercell. All those tests but the oxygen vacancies' had VASP's energies for the supercells, and not our DFT code's. The cells weren't relaxed again in our DFT code, which would usually change the energies only slightly. A capture's relaxation and emission peak are more sensitive to that."}, "notes": ["Charges from +4 to 0 were calculated, in a supercell of 72 atoms whose images lie 9.5 Å apart. There, at one mean-value k-point, away from Γ, VASP relaxed 27 defect structures with PBEsol, and then, with r²SCAN, the best at each charge that the defect held. A relaxation stops, often at its first step in the second functional, once it is predicted to gain under 4 meV more in the first or 8 meV in the second, and that gain is counted. One that runs out of steps may have up to 50 meV left. The size correction (after Kumagai and Oba) uses a static permittivity of 15 to 20 by axis.", "The remaining notes are on the crystal's structure and ground state.", "The gap in r²SCAN is typically 20 to 30% too narrow, by our tests."], "caution": "Some of these results are doubtful; see the notes after them.", "structure": {"cell": {"a": 5.115, "b": 5.181, "c": 5.296, "beta": 99.48}, "sites": [["Hf", "4e", 0.2238, 0.0419, 0.2918], ["O", "4e", 0.0519, 0.7424, 0.5216], ["O", "4e", 0.4302, 0.1667, 0.6556]], "relaxed_in": "r²SCAN", "starting_structure": "a measured one from the Crystallography Open Database"}, "values": {"host_band_gap_eV": 5.69, "stable_charges": [4, 3, 2, 1, 0], "further_charges_may_be_stable": true, "transition_levels": [{"charges": "+4/+3", "above_valence_band_eV": 3.2, "below_conduction_band_eV": 2.49}, {"charges": "+3/+2", "above_valence_band_eV": 3.85, "below_conduction_band_eV": 1.84}, {"charges": "+2/+1", "above_valence_band_eV": 4.18, "below_conduction_band_eV": 1.5}, {"charges": "+1/0", "above_valence_band_eV": 4.73, "below_conduction_band_eV": 0.95}], "formation_energy_with_fermi_level_at_valence_band_top_eV": {"+4": -10.13, "+3": -6.94, "+2": -3.08, "+1": 1.1, "0": 5.83}, "formation_energy_with_fermi_level_in_mid_gap_eV": 1.24, "growth_for_these_energies": {"favours_the_defect": "most", "chemical_potentials_from_elements_at_0_K_eV": {"Hf": -0.06}, "in_equilibrium_with": ["solid Hf₆O (structure by analogy)"]}, "opposite_growth": {"chemical_potentials_from_elements_at_0_K_eV": {"Hf": -9.21}, "in_equilibrium_with": ["O₂ gas at 1000 K and 1 bar"], "adds_to_formation_energy_eV": 9.14}, "unpaired_electrons": {"+4": 0, "+3": 1, "+2": 0, "+1": 1, "0": 0}, "capture_of_a_carrier": {"charge_before": 3, "captures": "hole", "zero_phonon_line_eV": 3.2, "relaxation_energy_eV": 0.86, "mean_phonon_energy_meV": null, "huang_rhys_factor": null, "classical_barrier_to_nonradiative_capture_eV": null, "emission_peak_if_radiative_eV": 2.34, "emission_width_at_300_K_eV": 0.62}}, "ground_state": {"method": "r²SCAN", "program": "our DFT code", "energy_above_hull_meV_per_atom": 0, "magnetic_order": "none"}, "notes_on_the_results": {"notes": ["Aligned by the mean electrostatic potential, HSE06's valence-band top lies 0.69 eV below r²SCAN's, and its conduction-band bottom 0.45 eV above r²SCAN's, whose gap is 4.55 eV with the supercell's settings. These values leave out spin–orbit coupling, which hardly changes the ground state's gap. Unless it is said below, a deep level stays put while those edges move, so its depth changes by that edge's shift.", "The formation energies and levels are from single points in our DFT code with r²SCAN, at the same k-point, on the structures that VASP relaxed: the perfect cell's and the defect's at charges of +4, +3, +2, +1 and 0. The elements' energies are our DFT code's too, as the chemical potentials are. The structures, the spins, the orbitals that decide which states count, the changes in the larger supercell and the relaxation that follows a capture are VASP's. So are r²SCAN's own gap and band edges above, and the energy by which the perfect crystal traps a carrier, which therefore compares only roughly with the energies here.", "With r²SCAN, VASP also relaxed the states that are stable or nearly so in a larger supercell, of 144 atoms whose images lie 12.4 Å apart, and corrected them likewise. That changed their energies by −0.12 eV at +4, −0.13 eV at +3, −0.01 eV at +2, −0.04 eV at +1 and −0.05 eV at 0. The results include those changes, while the structures, the relaxation that follows a capture and any other state's energy are the first cell's. Counting from the valence-band top, the first cell alone gave (+4/+3) at 3.20 eV; (+3/+2) at 3.73 eV; (+2/+1) at 4.21 eV; (+1/0) at 4.75 eV. A still larger cell might move (+3/+2) and the formation energy by up to as much again, either way.", "At a charge of +4, it has 6 O at 1.96 to 2.31 Å. At a charge of +3, with one unpaired electron and 79% of the atoms' spin on two Hf, it has 7 O at 2.02 to 2.43 Å. At a charge of +2, it has 7 O at 2.10 to 2.48 Å and 1 Hf at 2.53 Å. At a charge of +1, with one unpaired electron and 71% of the atoms' spin on two Hf, it has 7 O at 2.11 to 2.48 Å and 1 Hf at 2.55 Å. At a charge of 0, it has 7 O at 2.11 to 2.43 Å and 1 Hf at 2.56 Å.", "From its element at 0 K, whatever else that would form, it costs 0.06 eV less.", "At a charge of +3 the defect can capture a hole from the valence-band top, which frees 3.20 eV. The atoms then move, and give 0.86 eV to phonons, so the emission peaks at 2.34 eV. Of that relaxation, 0.37 eV is the correction for the cell's size, mostly for the ions' polarisation beyond it. The motion and its forces are only those within the cell. By the forces that set off that motion, the phonons' mean energy is 70 meV, and so the Huang–Rhys factor is 12. That makes the band 0.57 eV wide at half its height in the cold, and 0.62 eV at 300 K. The two states' parabolas cross 1.6 eV up, which is the classical barrier to capture without light. Any error in HSE06's gap passes into these energies. The atoms' path between the two charges isn't known, so the phonons' energy, the Huang–Rhys factor and the barrier can't be trusted. The hole is taken from its band's edge, though by this method it first traps itself in this crystal, by 0.40 eV, which would lower the zero-phonon line by as much. In our tests in GaN, this method's emission peaks were 0.15 to 0.9 eV too low.", "Where Hf has a partly filled d or f shell, its levels are less sure, since r²SCAN misplaces such a shell. No run was made at a negative charge, since the search stops where PBEsol shows no level of the defect's own for more electrons, so such a state isn't ruled out.", "O₂ is taken as no richer than at 1000 K and 1 bar, and all else is at 0 K. With the Fermi level less than 2.53 eV above the valence-band top its energy is below zero, so it would form until it had pushed the Fermi level back.", "The size correction reaches 2.5 eV in the first supercell, so the energy at a charge of +4 and +3 is less sure. Each charge's spin was chosen in PBEsol, at a k-point that splits degenerate levels, so a higher one may be the true one. Only its likeliest places were calculated, so a lower one may have been missed. Only the nearest neighbours are listed, so longer bonds may be left out. HSE06 often makes so wide a gap too narrow, by a few tenths of an eV or, in the widest, by over 2 eV, so levels may lie further from one edge or both than is given, and one just inside the true gap may be missed. The edges' error also passes into the formation energies of charged states, and of those with a shallow or localised carrier."]}, "run_times": {"this_property": ["Our DFT code, r²SCAN single point, 7 runs: from 15 s (12 atoms, 72 k-points) to 53 s (73 atoms, 1 k-point, spin-polarised, charged cell) on 4 vCPUs (Intel Xeon), summing to 3.5 min.", "Our DFT code, HSE06 single point with band energies (12 atoms, 40 k-points, bands at 5 k-points): 63 s on 16 vCPUs (Intel Xeon).", "Our DFT code, r²SCAN single point with band energies (12 atoms, 126 k-points, bands at 4 k-points): 15 s on 4 vCPUs (Intel Xeon).", "Our DFT code, r²SCAN DFPT Γ-point phonons, permittivity and Born charges with their ground state (12 atoms, 72 k-points, further k-points of its own for the field's response): 29 s on 16 vCPUs (Intel Xeon).", "pydefect, finite-size charge corrections, 31 runs: 2 to 3 s each on 4 vCPUs, summing to 69 s.", "Its runs, timed or not, include those on the perfect crystal, and any on an element, but not those behind its hull of competing phases."]}}